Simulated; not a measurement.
{"formula": "Sr2Pt4SnGe3", "space_group": "P-4m2", "property": "relaxed structure and formation energy", "method": {"name": "r²SCAN", "program": "our DFT code", "known_error": "On alloys and other crystals with few anions or none in our tests, it missed measured formation enthalpies by 0.05 eV per atom and volumes by 1.5% on average. Its competing phases and elements may have used any of our builds. Put on one zero, their energies agreed within 0.13 meV per atom in nine of ten, but about one magnetic run in fifty ended in another state."}, "notes": ["A learned potential took the relaxation's first steps, and DFT finished it. No distortion of lower symmetry was looked for, except any that an order of spins or orbitals brings, so the crystal may be unstable against one.", "The values with spin–orbit coupling rest on a further run, with no atom moved. All the others leave it out. In our tests on six compounds, our DFT code and VASP differed by 0.01 eV per atom on average in the coupling's effect on the formation energy.", "The hull is built from a list of measured and predicted phases of these elements, in the same method. Most of those were relaxed by a learned potential and then loosely by DFT, which in a few left the potential's cell as it was.", "In our tests the cohesive energies of 22 transition metals missed by 0.4 eV per atom on average, and a compound carries its elements' errors in proportion.", "The states at the Fermi level are averaged over about 0.1 eV.", "A label such as Pt1 counts that element's sites, in the structure's order.", "The formation energy is relative to fcc Sr (ferromagnetic in r²SCAN, unlike the real metal; the moments lower that metal by about 8 meV per Sr atom), fcc Pt, grey Sn and diamond Ge.", "Our list of phases has no other structure of this formula, so none was compared.", "r²SCAN puts grey tin, the reference for Sn, about 0.1 eV per atom too far below white tin, the metal (against the real difference in Mehl et al., arXiv:2010.07168). So a metal's formation energy can be about 0.1 eV too high for each Sn atom, as our fit to measured intermetallics also finds, with a wide scatter. That changes its energy above the hull only where elemental Sn is a competing phase."], "values": {"formation_energy_eV_per_atom": -0.833, "energy_above_hull_meV_per_atom": 26, "cohesive_energy_eV_per_atom": 4.95, "band_gap_eV": 0.0, "states_at_fermi_level_per_eV_per_atom": 0.41, "unenhanced_sommerfeld_coefficient_mJ_per_K2_per_mol_of_atoms": 0.97, "density_g_per_cm3": 10.46, "volume_Å3_per_atom": 20.52, "magnetic_order": "none", "formation_energy_with_spin_orbit_eV_per_atom": -0.808, "band_gap_with_spin_orbit_eV": 0.0, "states_at_fermi_level_with_spin_orbit_per_eV_per_atom": 0.41, "dimensions_of_bonding": 3, "is_polar": false, "nearest_neighbours_Å": {"Pt–Ge": 2.5, "Pt–Sn": 2.64, "Sr–Pt": 3.36}, "neighbours": {"Sr": "8 Pt (4 at 3.36 and 4 at 3.38 Å), 6 Ge (4 at 3.41 and 2 at 3.45 Å) and 2 Sn at 3.45 Å [1 more Ge at 3.74 Å]", "Pt1 and Pt2": "4 Ge at 2.55 Å, 4 Pt at 3.16 Å and 4 Sr at 3.36 Å", "Pt3": "3 Ge (1 at 2.50 and 2 at 2.64 Å), 2 Sn at 2.64 Å and 4 Sr at 3.38 Å", "Sn": "4 Pt at 2.64 Å, 4 Ge at 3.16 Å and 4 Sr at 3.45 Å [distorted cuboctahedron]", "Ge1": "4 Pt at 2.64 Å, 4 Sn at 3.16 Å and 4 Sr at 3.45 Å [distorted cuboctahedron]", "Ge2": "5 Pt (1 at 2.50 and 4 at 2.55 Å) and 4 Sr at 3.41 Å [1 more Sr at 3.74 Å]"}, "shortest_distances_of_other_pairs_Å": {"Ge–Ge": 4.0}, "lowest_mixture_of_other_formulas": [{"formula": "SrPt2Ge2", "space_group": "P2_1/c", "share_of_atoms": 0.75, "formation_energy_eV_per_atom": -0.858, "structure_is_by_analogy": true}, {"formula": "SrPt2Sn2", "space_group": "P2_1/m", "share_of_atoms": 0.25, "formation_energy_eV_per_atom": -0.862, "structure_is_from": "OQMD"}], "energy_above_that_mixture_meV_per_atom": 26}, "structure": {"cell": {"a": 4.467, "c": 10.281}, "sites": [["Sr", "2g", 0, 0.5, 0.2443], ["Pt", "1a", 0, 0, 0], ["Pt", "1b", 0.5, 0.5, 0], ["Pt", "2g", 0, 0.5, 0.6375], ["Sn", "1c", 0.5, 0.5, 0.5], ["Ge", "1d", 0, 0, 0.5], ["Ge", "2g", 0, 0.5, 0.8808]], "relaxed_in": "r²SCAN", "before_relaxation": {"source": "a calculated one from the Alexandria database", "space_group": "P-4m2", "cell": {"a": 4.492, "c": 10.429}, "sites": [["Sr", "2g", 0, 0.5, 0.2439], ["Pt", "1a", 0, 0, 0], ["Pt", "1b", 0.5, 0.5, 0], ["Pt", "2g", 0, 0.5, 0.6387], ["Sn", "1c", 0.5, 0.5, 0.5], ["Ge", "1d", 0, 0, 0.5], ["Ge", "2g", 0, 0.5, 0.8805]]}}, "notes_on_the_results": {"notes": ["No lower state came from starting with parallel or opposed spins."]}, "run_times": {"relaxation_and_ground_state": ["The learned potential PET-MAD, first guess at the structure, which DFT may not use (10 atoms): 10 s on 4 vCPUs (AMD EPYC).", "Our DFT code, r²SCAN single point, 9 runs (10 atoms): from 13 s (192 k-points, light settings) to 26 s (192 k-points, spin-polarised, light settings) on 4 vCPUs (AMD EPYC), summing to 3.1 min.", "Our DFT code, r²SCAN single point, 3 runs (20 atoms, spin-polarised, light settings): from 21 s (96 k-points) to 33 s (128 k-points) on 16 vCPUs (AMD EPYC), summing to 76 s.", "Our DFT code, r²SCAN relaxation, 2 runs (10 atoms, 4 steps): 12 s (196 k-points) and 15 s (432 k-points) on 16 vCPUs (AMD EPYC).", "Our DFT code, r²SCAN single point with band energies (10 atoms, 256 k-points, bands at 121 k-points): 15 s on 16 vCPUs (AMD EPYC).", "Our DFT code, r²SCAN single point with density of states (10 atoms, 147 k-points, 1,176-point k-mesh for the density of states): 14 s on 16 vCPUs (AMD EPYC).", "Our DFT code, r²SCAN+SOC single point with density of states (10 atoms, 147 k-points, 1,176-point k-mesh for the density of states): 40 s on 16 vCPUs (AMD EPYC).", "Together these used 59 vCPU-minutes."]}}